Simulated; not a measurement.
{"formula": "Sc6Mg5Ga", "space_group": "Cmmm", "property": "orbital make-up of the electronic states", "method": {"name": "r²SCAN, with Löwdin's projections of the states", "program": "our DFT code", "known_error": "In our tests on 61 crystals, our DFT code and VASP agreed within 0.05 eV on a centre and 1 point on a share nine times in ten, but another choice of orbitals often changes a share by 10 to 60% of itself, and typically moves a centre by 0.1 eV, or by 0.3 for an early metal's d and 0.7 for a metal's p."}, "notes": ["Our DFT code projects the states on free atoms' orbitals, made orthogonal by Löwdin's method, and our own script averages over energy, so counts and shares are approximate.", "A shell's centre is the mean energy of the middle 80% of its filled states, over all its element's atoms, and its marks are the means around their 10% and 90% points. Its count includes its share of the bonds, so a formally empty shell has one too.", "Energies are from the Fermi level, and states are counted down to −17 eV. A shell may have gaps between its marks, so its centre is a mean and needn't be a level. Weight in a distant band can pull a mark far out, and the centre too.", "Densities of states are of both spins, and are converged to about 5%, except beside narrow peaks and in dips. Those at the Fermi level are averaged over about 0.1 eV, so beside a steep edge they take in its tail.", "The rest of the states lies in shells that aren't named, such as most elements' outer s, or in no orbital, as between the atoms. Most metals' empty p shells aren't projected on, so their neighbours' counts and shares take in part of that weight.", "The d shell of Sc is wide enough to take in part of the neighbours' states, so its weight in the filled states and at the Fermi level can be too high."], "caution": "The crystal's structure or ground state is in some doubt; see the notes after the results.", "values": {"filled_shells": {"Sc 3d": {"electrons_per_atom": 2.0, "centre_eV": -1.04, "lower_mark_eV": -2.9, "upper_mark_eV": -0.1}, "Ga 4s": {"electrons_per_atom": 1.4, "centre_eV": -6.35, "lower_mark_eV": -7.2, "upper_mark_eV": -3.6}, "Ga 4p": {"electrons_per_atom": 3.1, "centre_eV": -2.07, "lower_mark_eV": -4.0, "upper_mark_eV": -0.7}}, "states_at_the_fermi_level_per_eV_per_atom": 0.92, "mean_states_per_eV_per_atom_in_ranges_from_the_fermi_level": {"−1.5 to 0 eV": 0.78, "−0.3 to 0 eV": 0.96, "0 to 0.3 eV": 0.85, "0 to 1.5 eV": 0.99}, "shares_at_the_fermi_level_percent": {"Sc 3d": 79, "Ga 4p": 2, "the rest": 19}, "states_at_the_fermi_level_per_eV_per_atom_of_its_element": {"Sc 3d": 1.46, "Ga 4s": 0.009, "Ga 4p": 0.2}}, "structure": {"cell": {"a": 5.013, "b": 15.08, "c": 7.08}, "sites": [["Sc", "4k", 0, 0, 0.263], ["Sc", "8n", 0, 0.3404, 0.2579], ["Mg", "2b", 0.5, 0, 0], ["Mg", "4i", 0, 0.1688, 0], ["Mg", "4j", 0, 0.1737, 0.5], ["Ga", "2c", 0.5, 0, 0.5]], "relaxed_in": "r²SCAN", "starting_structure": "a calculated one from the Alexandria database"}, "ground_state": {"method": "r²SCAN", "program": "our DFT code", "energy_above_hull_meV_per_atom": 16, "magnetic_order": "ferromagnetic", "kind_of_order_is_decided_in_this_method": false}, "notes_on_the_results": {"notes": ["Within 1.5 eV of the Fermi level the density of states, per eV and atom and averaged over about 0.1 eV, is highest (1.69) at +1.45 eV. Within 1.5 eV of the Fermi level it is lowest (0.53) at −1.45 eV.", "The remaining notes are on the crystal's structure and ground state.", "The magnetic order is undecided, since the lowest states are too close to rank with confidence. DFT often gives a metal weak moments that the real one lacks, so this one's may not be real."]}, "run_times": {"this_property": ["Our DFT code, r²SCAN single point with density of states, 2 runs (12 atoms, 1,960-point k-mesh for the density of states, spin-polarised): 2.1 min (320 k-points) and 4.5 min (968 k-points) on 16 vCPUs (AMD EPYC)."]}}